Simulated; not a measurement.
{"material": "amorphous SiO₂/largely crystalline HfO₂ with an oxide layer of 50% Mg and 50% V, at 3.6×10¹⁴ cations/cm²", "family": "thinner and thicker dipole layers between amorphous silica and largely crystalline hafnia", "design": {"dopant": "V", "codopant": "Mg", "share": 50, "cations": 4}, "added_cations_1e14_per_cm2": {"Mg": 1.81, "V": 1.81}, "method": "Learned potentials made this structure. NEP89 quenched the two films, and PET-MAD relaxed them, and then, with every mass set to 25 u, melted the middle of the stack at 5000 K, held it at 3200 K for 4.5 ps, cooled it to 1400 K in 9 ps and then to 100 K, and relaxed it. r²SCAN at 500 eV (PAW, Γ point, dipole correction) then relaxed it for up to 12 steps, towards 0.12 eV/Å. Atoms tagged 0 stayed where the potentials put them, and those tagged 2 moved as one body. The undoped stacks' and crystalline oxides' values were calculated beforehand in the DFT code, with the same PAW files. A threshold shift is the vacuum step of a blank, which is the same stack with a layer of HfO₂, less this stack's. The blank's layer has as many cations as this one. What HSE06 adds to the blank is taken from a blank with eight. No cell was tested for whether bonds still join the silica to the hafnia.", "check_against_measurements": "At this dose the method failed its check. With La, Al and Y, mean shifts from the blank were 0.165 V off, where predicting no shift gives 0.166, though the three came out in the measured order. From the stack with no layer, which wasn't the check's zero, they were 0.05 V off. The measured values were interpolated or scaled from other doses, and the other elements and quantities are unchecked at this one. Measured with Mg alone, in other stacks: −0.2 V (Ritzenthaler et al., ICICDT 2015) and −0.5 V (Sato et al., VLSI Symposium 2008), both at unknown doses. No measured shift was compared for V.", "limits": "There is no silicon channel, gate metal or fixed charge, and the layer was put at the interface by hand. The potentials have no explicit long-range electrostatics. PET-MAD's energies favour large dipoles more than r²SCAN's do, so it probably exaggerates differences between layers. The slab's free faces can set its gap. The melt's height is fixed by an assumed volume for each oxide, which the added thickness mostly repeats.", "note": "This is one small glass. Its step scatters from glass to glass by 0.6 to 1.2 V, depending on the layer, so only the mean of many is a prediction. A state's shares are as the DFT code divides it among the atoms, and another division would give other shares.", "zero_of_the_shifts": "The blank only adds HfO₂ to HfO₂, which should shift nothing, yet its vacuum step lies 0.21 ± 0.05 V from that of the stack with no layer, for an unknown cause. So the zero of these shifts is unsure by about that much, and those from the blank were mostly more negative than the measured ones. This layer's mean shift is negative from the blank and positive from the stack with no layer, so the calculation doesn't show which way it moves a threshold.", "threshold_shift_of_all_cells_V": {"mean": -0.188, "standard_error": 0.069, "cells": 125, "mean_from_the_stack_with_no_layer": 0.022}, "r2SCAN": {"vacuum_step_hafnia_less_silica_eV": -1.554, "slab_gap_eV": 2.448, "highest_filled_state_shares": {"Si": 0.04, "O": 0.93, "Hf": 0.0, "V": 0.02, "Mg": 0.01}, "lowest_empty_state_shares": {"Si": 0.0, "O": 0.27, "Hf": 0.05, "V": 0.68, "Mg": 0.0}, "threshold_shift_V": -0.615, "largest_force_left_eV_per_angstrom": 0.118, "dopants": {"Mg": {"effective_coordination_number": 4.54, "oxygen_bond_angstrom": 2.067, "share_of_its_oxygens_on_Si": 0.6, "share_of_its_oxygens_on_Hf": 0.5}, "V": {"effective_coordination_number": 3.94, "oxygen_bond_angstrom": 1.725, "share_of_its_oxygens_on_Si": 0.0, "share_of_its_oxygens_on_Hf": 0.89}}, "Si_O_Si_bridges": 44, "oxygens_on_one_Si": 8, "O_O_bonds": 0}, "structure_from_the_learned_potentials": {"cell_angstrom": [10.5, 10.5, 28.0], "elements": "Si Si O O Si O Si O Si Si O O O O O O Si O O Si O O Si O O O O O Si O O O O Si O O Si Si O O Si O Si Si O O Si Si O O O O O O Si O O O O O O O Si O O Si O Si Si O O Si O O O O O O Hf O Hf O O O Hf O O O O O O O Hf O O Hf O O O Hf O Hf Hf Hf Hf O Hf O Hf Hf O Hf O O O O O Hf O O Hf Hf O O Hf Hf O O O O O O O O O Hf Hf O O O Hf O Hf Hf O V Mg O O O O O V Mg O", "tags": "01010000111000011101111001001111111001100001110001010110001110011110111022211112211121111122122211112122122121122121211221212111121112221121111211111111111", "positions_angstrom": [[4.026, 0.804, 6.104], [6.863, 2.512, 12.517], [7.85, 9.579, 5.258], [7.813, 6.421, 9.928], [6.425, 9.243, 6.016], [7.815, 1.216, 8.472], [9.622, 6.257, 5.933], [5.628, 2.714, 8.751], [4.432, 8.094, 11.768], [2.575, 2.615, 10.654], [1.813, 5.61, 11.415], [0.784, 2.546, 5.413], [5.471, 4.987, 5.464], [0.204, 5.222, 5.233], [9.85, 6.064, 7.552], [5.902, 7.38, 11.548], [7.172, 2.465, 9.322], [1.812, 9.975, 9.521], [6.724, 6.075, 7.525], [7.092, 5.392, 8.944], [10.42, 4.645, 9.826], [3.572, 3.835, 10.222], [0.557, 4.587, 11.356], [9.876, 7.841, 5.586], [8.093, 5.905, 5.424], [4.533, 9.704, 11.437], [2.8, 4.302, 5.352], [1.184, 4.244, 7.426], [7.466, 6.838, 11.468], [7.335, 2.203, 10.925], [1.668, 6.317, 8.881], [2.186, 1.994, 9.216], [5.498, 3.272, 12.396], [4.659, 3.972, 9.042], [5.637, 5.11, 9.726], [3.598, 0.368, 7.638], [8.024, 10.09, 8.382], [2.043, 6.818, 10.384], [3.78, 7.916, 13.19], [4.524, 2.376, 5.948], [1.084, 0.961, 5.716], [5.212, 10.276, 5.632], [9.383, 9.387, 5.828], [8.668, 9.4, 11.255], [10.017, 4.973, 12.481], [3.382, 1.551, 11.533], [1.238, 4.073, 5.814], [2.177, 0.593, 8.426], [4.113, 4.438, 7.605], [3.655, 0.18, 13.83], [6.049, 7.687, 5.617], [3.547, 7.382, 10.553], [2.629, 0.649, 5.236], [8.086, 9.347, 9.77], [7.363, 10.245, 13.733], [6.734, 9.429, 7.618], [9.28, 9.691, 7.433], [1.032, 0.646, 7.304], [7.816, 3.925, 8.869], [1.276, 3.118, 11.46], [0.924, 7.923, 10.782], [10.432, 10.447, 5.135], [4.257, 4.004, 6.048], [6.292, 9.2, 14.38], [7.346, 5.58, 12.443], [1.075, 9.506, 10.882], [10.113, 10.111, 11.172], [0.467, 5.274, 8.446], [3.454, 0.115, 12.238], [7.619, 10.196, 12.135], [1.977, 9.9, 12.164], [6.55, 6.152, 5.931], [5.528, 9.868, 22.053], [7.993, 8.449, 20.711], [2.978, 9.992, 22.166], [0.96, 9.894, 15.132], [6.505, 1.192, 13.601], [0.083, 1.279, 20.008], [1.575, 0.255, 16.778], [0.001, 10.019, 22.209], [9.829, 1.445, 21.857], [8.581, 6.982, 14.676], [0.991, 7.343, 14.813], [3.968, 5.292, 13.422], [9.596, 4.782, 21.724], [8.1, 8.473, 16.672], [8.769, 10.026, 14.46], [5.382, 7.666, 17.075], [5.886, 4.439, 17.512], [0.386, 4.865, 20.186], [3.089, 6.649, 22.094], [8.017, 4.597, 20.54], [5.236, 1.664, 18.132], [0.593, 3.108, 22.003], [8.462, 6.475, 22.184], [6.749, 10.053, 20.483], [9.522, 3.356, 18.303], [7.28, 2.38, 18.577], [5.373, 5.183, 20.002], [8.737, 4.957, 13.983], [5.557, 1.393, 20.248], [4.007, 8.592, 18.165], [4.232, 8.331, 21.605], [1.922, 3.104, 20.477], [9.857, 8.56, 15.383], [2.745, 8.358, 20.191], [1.634, 10.055, 20.56], [3.671, 3.071, 18.581], [4.284, 1.145, 21.857], [1.75, 6.77, 16.543], [7.969, 6.528, 18.802], [9.654, 8.124, 21.761], [0.402, 6.534, 22.066], [5.432, 8.167, 19.946], [2.823, 4.896, 20.25], [2.064, 9.992, 18.575], [5.81, 1.835, 22.865], [4.144, 4.946, 18.259], [0.134, 8.252, 20.063], [8.68, 3.054, 22.566], [6.958, 6.423, 20.667], [7.781, 4.425, 18.152], [8.068, 0.965, 21.136], [1.022, 4.842, 17.093], [4.352, 5.032, 21.759], [4.8, 1.348, 15.043], [10.066, 10.128, 17.474], [0.367, 1.957, 16.895], [2.843, 6.661, 18.453], [3.508, 3.109, 21.928], [6.125, 5.74, 14.957], [2.838, 8.55, 16.461], [3.515, 5.523, 16.227], [5.581, 6.861, 22.041], [2.762, 1.24, 20.336], [1.716, 6.559, 20.496], [9.22, 1.307, 18.324], [3.475, 1.05, 16.551], [6.04, 4.388, 22.545], [8.0, 3.206, 13.416], [6.673, 7.633, 15.555], [6.136, 1.216, 16.433], [9.004, 8.387, 18.4], [6.87, 2.902, 21.626], [8.045, 10.187, 18.869], [10.38, 3.736, 16.551], [2.452, 8.798, 14.302], [8.629, 7.892, 11.848], [0.009, 7.571, 17.253], [5.069, 10.238, 18.592], [10.418, 3.858, 14.889], [8.639, 4.578, 16.332], [4.567, 4.971, 14.896], [5.324, 5.088, 11.932], [4.56, 3.271, 15.087]]}, "structure_after_r2SCAN": {"cell_angstrom": [10.5, 10.5, 28.0], "elements": "Si Si O O Si O Si O Si Si O O O O O O Si O O Si O O Si O O O O O Si O O O O Si O O Si Si O O Si O Si Si O O Si Si O O O O O O Si O O O O O O O Si O O Si O Si Si O O Si O O O O O O Hf O Hf O O O Hf O O O O O O O Hf O O Hf O O O Hf O Hf Hf Hf Hf O Hf O Hf Hf O Hf O O O O O Hf O O Hf Hf O O Hf Hf O O O O O O O O O Hf Hf O O O Hf O Hf Hf O V Mg O O O O O V Mg O", "tags": "01010000111000011101111001001111111001100001110001010110001110011110111022211112211121111122122211112122122121122121211221212111121112221121111211111111111", "positions_angstrom": [[4.026, 0.804, 6.104], [7.006, 2.483, 12.56], [7.85, 9.579, 5.258], [7.93, 6.366, 9.875], [6.425, 9.243, 6.016], [7.815, 1.216, 8.472], [9.622, 6.257, 5.933], [5.628, 2.714, 8.751], [4.552, 8.134, 11.572], [2.604, 2.637, 10.601], [1.876, 5.581, 11.378], [0.784, 2.546, 5.413], [5.471, 4.987, 5.464], [0.204, 5.222, 5.233], [9.85, 6.064, 7.552], [6.043, 7.504, 11.359], [7.174, 2.475, 9.291], [1.824, 9.978, 9.516], [6.724, 6.075, 7.525], [7.152, 5.374, 8.909], [10.455, 4.592, 9.806], [3.619, 3.871, 10.223], [0.605, 4.582, 11.325], [9.876, 7.841, 5.586], [8.093, 5.905, 5.424], [4.576, 9.725, 11.119], [2.8, 4.302, 5.352], [1.184, 4.244, 7.426], [7.521, 6.824, 11.388], [7.28, 2.31, 10.921], [1.639, 6.345, 8.887], [2.177, 2.026, 9.174], [5.534, 3.111, 12.754], [4.687, 3.989, 9.024], [5.713, 5.073, 9.73], [3.598, 0.368, 7.638], [8.024, 10.09, 8.382], [2.116, 6.809, 10.375], [3.933, 8.098, 13.017], [4.524, 2.376, 5.948], [1.084, 0.961, 5.716], [5.212, 10.276, 5.632], [9.383, 9.387, 5.828], [8.744, 9.333, 11.215], [10.029, 5.05, 12.378], [3.529, 1.603, 11.378], [1.238, 4.073, 5.814], [2.177, 0.593, 8.426], [4.113, 4.438, 7.605], [4.017, 0.302, 13.607], [6.049, 7.687, 5.617], [3.648, 7.306, 10.448], [2.629, 0.649, 5.236], [8.198, 9.292, 9.72], [7.525, 10.194, 13.616], [6.734, 9.429, 7.618], [9.28, 9.691, 7.433], [1.032, 0.646, 7.304], [7.847, 3.898, 8.795], [1.327, 3.112, 11.46], [1.083, 7.944, 10.887], [10.432, 10.447, 5.135], [4.257, 4.004, 6.048], [6.52, 9.166, 14.365], [7.324, 5.566, 12.362], [1.163, 9.532, 10.921], [10.176, 10.074, 11.209], [0.467, 5.274, 8.446], [3.642, 0.156, 12.061], [7.6, 10.105, 12.002], [2.106, 10.042, 12.132], [6.55, 6.152, 5.931], [6.069, 10.297, 21.93], [8.535, 8.877, 20.587], [3.52, 10.42, 22.043], [1.111, 10.063, 15.016], [6.772, 1.16, 13.582], [0.622, 1.746, 19.906], [1.865, 0.435, 16.597], [0.542, 10.448, 22.086], [10.371, 1.874, 21.733], [8.832, 7.057, 14.588], [1.366, 7.518, 14.672], [4.236, 5.525, 13.3], [10.138, 5.211, 21.6], [8.507, 8.786, 16.519], [9.014, 9.997, 14.148], [5.697, 7.872, 17.118], [6.288, 4.655, 17.497], [0.922, 5.284, 20.069], [3.631, 7.078, 21.97], [8.559, 5.026, 20.416], [5.74, 2.249, 17.966], [1.134, 3.537, 21.879], [9.004, 6.903, 22.061], [7.291, 10.482, 20.36], [9.996, 3.782, 18.22], [7.769, 2.748, 18.434], [5.882, 5.654, 19.873], [8.817, 5.041, 13.923], [6.099, 1.821, 20.124], [4.361, 9.098, 18.06], [4.774, 8.76, 21.481], [2.464, 3.533, 20.354], [10.139, 8.601, 15.116], [3.287, 8.787, 20.067], [2.176, 10.483, 20.436], [4.055, 3.529, 18.449], [4.826, 1.574, 21.734], [2.087, 7.097, 16.453], [8.374, 6.906, 18.645], [10.196, 8.552, 21.638], [0.944, 6.963, 21.942], [5.928, 8.767, 19.806], [3.364, 5.325, 20.126], [2.55, 10.405, 18.462], [6.352, 2.264, 22.742], [4.574, 5.411, 18.158], [0.654, 8.634, 19.944], [9.222, 3.483, 22.442], [7.5, 6.852, 20.543], [8.232, 4.792, 18.068], [8.61, 1.393, 21.012], [1.378, 5.119, 16.767], [4.894, 5.461, 21.635], [4.915, 1.811, 14.715], [10.549, 10.478, 17.696], [0.54, 2.204, 16.701], [3.127, 7.046, 18.36], [4.05, 3.538, 21.804], [6.456, 5.889, 14.931], [3.132, 8.956, 16.352], [3.893, 6.012, 16.165], [6.122, 7.29, 21.917], [3.304, 1.669, 20.212], [2.257, 6.987, 20.372], [9.681, 1.721, 18.284], [3.433, 1.44, 15.984], [6.582, 4.816, 22.421], [8.14, 3.258, 13.365], [7.017, 7.763, 15.622], [6.226, 1.78, 16.151], [9.428, 8.829, 18.259], [7.411, 3.33, 21.502], [8.322, 10.603, 18.63], [10.695, 3.992, 16.358], [2.731, 9.072, 14.18], [8.73, 7.823, 11.796], [0.345, 7.917, 17.084], [5.276, 10.815, 18.192], [10.595, 4.036, 14.7], [8.939, 4.814, 16.208], [4.807, 5.318, 14.818], [5.407, 4.886, 11.877], [4.606, 3.711, 15.202]]}, "run_times": ["melt and quench of 2 cells with the learned potential PET-MAD, 64 runs (155 atoms): 1,816 to 5,618 s each on 4 vCPUs (AMD EPYC, Intel Xeon).", "r²SCAN relaxation, 128 runs (155 atoms): 90 to 798 s each on 16 vCPUs (AMD EPYC, Intel Xeon).", "HSE06 single point, 4 runs (155 atoms): 434 to 780 s each on 16 vCPUs (AMD EPYC)."]}